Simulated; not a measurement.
{"formula": "Ca3Ag9In2", "space_group": "Immm", "property": "Bader charges", "method": {"name": "r²SCAN, with Bader's analysis of the density", "program": "our DFT code", "known_error": "In our tests on over 100 crystals, our DFT code's and VASP's mean charges of an element differed by 0.01 e in the median, and by about 0.3 e at most, in perchlorates, where our DFT code's match a calculation with all the electrons."}, "notes": ["Sites are numbered by element in the order of the structure's list, and are given only where an element's atoms differ by 0.05 e or more.", "A Bader charge is not an oxidation state: in a salt it's usually smaller, and in an alloy it also counts how the atoms share the space.", "Our own script averages the atoms' charges, and gives any maximum of the density on a bond between two like atoms of a non-metal or metalloid to those atoms.", "Electrons between the atoms, as in an electride, count as an atom's unless the density has a maximum there."], "structure": {"cell": {"a": 4.68, "b": 9.58, "c": 13.769}, "sites": [["Ca", "2a", 0, 0, 0], ["Ca", "4i", 0, 0, 0.2926], ["Ag", "2d", 0.5, 0, 0.5], ["Ag", "8l", 0, 0.2842, 0.1334], ["Ag", "8l", 0, 0.3582, 0.3313], ["In", "4h", 0, 0.1909, 0.5]], "relaxed_in": "r²SCAN", "starting_structure": "a calculated one from the Alexandria database"}, "values": {"mean_charges_e": {"Ca": 1.44, "Ag": -0.5, "In": 0.09}, "charges_of_unlike_sites_e": {"Ag1": -0.37, "Ag2": -0.46, "Ag3": -0.57}, "mean_basin_volumes_Å3": {"Ca": 15.1, "Ag": 24.0, "In": 23.6}}, "ground_state": {"method": "r²SCAN", "program": "our DFT code", "energy_above_hull_meV_per_atom": 43, "magnetic_order": "none"}, "run_times": {"this_property": ["Our DFT code, r²SCAN single point with Bader charges (14 atoms, 288 k-points): 19 s on 16 vCPUs (Intel Xeon)."]}}